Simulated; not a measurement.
{"formula": "SrMg2In4Al", "space_group": "R-3m", "property": "orbital make-up of the electronic states", "method": {"name": "r²SCAN, with Löwdin's projections of the states", "program": "our DFT code", "known_error": "In our tests on 61 crystals, our DFT code and VASP agreed within 0.05 eV on a centre and 1 point on a share nine times in ten, but another choice of orbitals often changes a share by 10 to 60% of itself, and typically moves a centre by 0.1 eV, or by 0.3 for an early metal's d and 0.7 for a metal's p."}, "notes": ["Our DFT code projects the states on free atoms' orbitals, made orthogonal by Löwdin's method, and our own script averages over energy, so counts and shares are approximate.", "A shell's centre is the mean energy of the middle 80% of its filled states, over all its element's atoms, and its marks are the means around their 10% and 90% points. Its count includes its share of the bonds, so a formally empty shell has one too.", "Energies are from the Fermi level, and states are counted down to −17 eV. A shell may have gaps between its marks, so its centre is a mean and needn't be a level. Weight in a distant band can pull a mark far out, and the centre too.", "Densities of states are of both spins, and are converged to about 5%, except beside narrow peaks and in dips. Those at the Fermi level are averaged over about 0.1 eV, so beside a steep edge they take in its tail.", "The rest of the states lies in shells that aren't named, such as most elements' outer s, or in no orbital, as between the atoms. Most metals' empty p shells aren't projected on, so their neighbours' counts and shares take in part of that weight.", "The empty d shell of Sr is projected on for the shares, and not for the counts.", "The d shell of Sr is wide enough to take in part of the neighbours' states, so its weight at the Fermi level can be too high.", "These states are calculated without spin–orbit coupling, which would split In 5p."], "values": {"filled_shells": {"In 5s": {"electrons_per_atom": 1.4, "centre_eV": -5.15, "lower_mark_eV": -8.3, "upper_mark_eV": -1.5}, "In 5p": {"electrons_per_atom": 2.5, "centre_eV": -2.7, "lower_mark_eV": -6.7, "upper_mark_eV": -0.6}, "Al 3p": {"electrons_per_atom": 2.0, "centre_eV": -4.24, "lower_mark_eV": -7.7, "upper_mark_eV": -0.9}}, "states_at_the_fermi_level_per_eV_per_atom": 0.4, "mean_states_per_eV_per_atom_in_ranges_from_the_fermi_level": {"−1.5 to 0 eV": 0.41, "−0.3 to 0 eV": 0.36, "0 to 0.3 eV": 0.4, "0 to 1.5 eV": 0.45}, "shares_at_the_fermi_level_percent": {"In 5p": 44, "Sr 4d": 16, "In 5s": 13, "Al 3p": 10, "the rest": 17}, "states_at_the_fermi_level_per_eV_per_atom_of_its_element": {"Sr 4d": 0.51, "In 5s": 0.11, "In 5p": 0.35, "Al 3p": 0.32}}, "structure": {"cell": {"a": 5.023, "c": 28.372}, "sites": [["Sr", "3a", 0, 0, 0], ["Mg", "6c", 0, 0, 0.239], ["In", "6c", 0, 0, 0.1296], ["In", "6c", 0, 0, 0.4003], ["Al", "3b", 0, 0, 0.5]], "relaxed_in": "r²SCAN", "starting_structure": "a calculated one from the Alexandria database"}, "ground_state": {"method": "r²SCAN", "program": "our DFT code", "energy_above_hull_meV_per_atom": 129, "magnetic_order": "none"}, "notes_on_the_results": {"notes": ["Within 1.5 eV of the Fermi level the density of states, per eV and atom and averaged over about 0.1 eV, is highest (0.63) at −1.30 eV. It stays above half of that from −2.58 to −0.73 eV, which reaches beyond those 1.5 eV. Within 1.5 eV of the Fermi level it is lowest (0.27) at +0.35 eV."]}, "run_times": {"this_property": ["Our DFT code, r²SCAN single point with density of states, 2 runs (8 atoms, 8×8×8 k-mesh, 15×15×15 k-mesh for the density of states): 13 to 21 s each on 16 vCPUs (AMD EPYC).", "Of these, the runs added for the analysis of the shells (methods run: r²SCAN) used 5.6 vCPU-minutes.", "Of these, the runs added for the analysis of the Fermi level (methods run: r²SCAN) used 3.5 vCPU-minutes.", "A calculation may also rest on runs that weren't added for it."]}}